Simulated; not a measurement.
{"material": "amorphous Ge₃₇In₁₃Se₅₀", "family": "selector and phase-change alloys", "design": {"base": "Se", "second": "Ge", "second_percent": 37, "third": "In", "third_percent": 13, "fourth": null, "fourth_percent": 0}, "nominal_atomic_percent": {"Ge": 37.0, "In": 13.0, "Se": 50.0}, "method": "One cell of this glass, which learned potentials quenched from the melt and DFT then relaxed. One cell's values scatter about the glass's. The melts were cooled under a load, which was chosen to bring six trial glasses near their measured densities. So fast a quench leaves more disorder than a real glass has, and the composition may really crystallise or unmix. VASP then calculated the cells in r²SCAN+rVV10 at one k-point, without spin. A cell counts as relaxed if no force is over 0.15 eV/Å. A learned potential proposes how the ions follow a strain or a field, and directions in which it slides are pinned. That can leave one cell's modulus a fifth too high. The moduli are Voigt's averages, an upper bound. Neighbours are counted within 0.4 Å of the sum of their covalent radii but not across four-membered rings, and their means are over the atoms. The mean bond length averages each kind of bond's median. The formation energy is from the elements' crystals and molecules, whose runs had their own cutoff and k-meshes, with no correction. The electrons' responses are plain r²SCAN's. The spectrum is of independent electrons on a finer mesh, with the empty bands raised by HSE06's shift. Tauc's line is fitted where α is 100,000 to 400,000 per cm. The index is at 1550 nm, from that spectrum alone. The index leaves out the defects' absorption, below the Tauc gap or under 0.25 eV in r²SCAN. A nearly gapless cell's index can be a fifth from the others'.", "check_against_measurements": {"summary": "Against measurements on chalcogenide films and glasses, this method's mean error, and its root-mean-square error in a change, were: density 3% low and 4% (32 cases, and 1 with no value); Young's modulus 14% low and 20% (32 cases); index 7% high and 11% (18 cases); dielectric constant κ 4% high and 24% (8 cases, and 2 with no value); Tauc gap 22% low and 29% (27 cases). Over amorphous materials of all sorts, they were 1% high and 2% for 50 bond lengths, and 1% high and 13% for 53 coordination numbers. Between like materials the Tauc gap did no better than predicting no change. There were too few cases to judge dielectric constant κ. No formation energy or thermal conductivity was compared.", "properties": {"density": {"bar": "met", "least_change_taken_as_resolved": "10%"}, "Young's modulus": {"bar": "missed, with an error in a change of 20%, against a bar of 13% and 44% for predicting no change", "least_change_taken_as_resolved": "22%"}, "refractive index": {"bar": "missed, with an error in a change of 11%, against a bar of 3.5% and 22% for predicting no change", "least_change_taken_as_resolved": "13%"}, "mean bond length": {"bar": "missed, with an error in a change of 2.7% among films, against a bar of 2% and 22% for predicting no change", "least_change_taken_as_resolved": "4%"}, "mean coordination number": {"bar": "missed, with an error in a change of 13% (15% among films), against a bar of 10% and 69% for predicting no change", "least_change_taken_as_resolved": "17%"}}, "failed": {"Tauc gap, between like materials": "an error in a change of 29%, against a bar of 9% and 24% for predicting no change"}}, "atoms_in_the_cell": {"Ge": 36, "In": 12, "Se": 49}, "density_g_per_cm3": 5.173, "youngs_modulus_gpa": 31.867, "mean_coordination": 3.175, "mean_bond_length_angstrom": 2.566, "formation_energy_ev_per_atom": -0.22, "bulk_modulus_gpa": 27.101, "shear_modulus_gpa": 12.219, "failures": [], "structure_from_the_learned_potential": {"cubic_cell_side_angstrom": 13.644, "positions_angstrom": {"Ge": [[10.883, 9.903, 1.031], [12.474, 8.865, 4.738], [10.25, 10.203, 4.024], [13.063, 3.91, 2.614], [2.605, 10.606, 7.897], [6.962, 0.072, 0.036], [4.378, 11.8, 2.334], [7.296, 7.35, 2.384], [3.097, 5.992, 4.195], [1.085, 6.868, 9.658], [6.897, 9.832, 13.401], [12.095, 2.319, 9.295], [5.357, 7.729, 7.894], [6.638, 11.706, 1.375], [4.393, 7.923, 10.861], [2.446, 11.896, 11.235], [10.521, 2.136, 0.284], [8.035, 1.788, 5.552], [11.767, 13.62, 0.737], [7.433, 3.651, 12.39], [8.033, 2.222, 0.75], [6.807, 3.775, 2.432], [11.688, 2.022, 11.706], [7.898, 10.25, 7.485], [5.144, 13.556, 9.74], [2.157, 5.14, 7.965], [0.02, 7.37, 6.398], [6.413, 5.951, 12.606], [13.314, 3.793, 12.436], [2.101, 3.829, 13.461], [11.884, 4.78, 8.793], [4.513, 0.611, 13.619], [7.176, 12.901, 11.325], [7.544, 5.363, 5.603], [4.459, 3.824, 9.708], [0.808, 6.034, 2.916]], "In": [[10.55, 6.435, 5.462], [12.271, 0.384, 4.324], [1.421, 9.309, 0.61], [6.199, 9.255, 4.192], [9.397, 12.787, 8.046], [1.556, 0.977, 7.772], [8.292, 4.138, 8.958], [9.855, 7.585, 11.09], [2.795, 1.867, 3.424], [10.92, 11.745, 11.482], [3.739, 12.381, 6.158], [12.67, 11.516, 7.258]], "Se": [[1.022, 12.272, 8.98], [8.796, 0.966, 3.552], [13.221, 8.343, 8.522], [4.148, 1.085, 7.651], [10.865, 10.706, 8.988], [0.815, 2.622, 9.588], [0.545, 10.475, 5.394], [7.841, 10.544, 11.338], [9.489, 3.222, 6.788], [1.109, 0.443, 5.254], [0.842, 2.26, 1.559], [11.359, 2.741, 3.783], [8.882, 8.894, 5.605], [12.801, 5.763, 10.895], [5.617, 5.845, 1.356], [12.983, 7.952, 2.563], [1.593, 6.114, 0.663], [10.092, 6.249, 8.35], [5.613, 10.3, 6.573], [4.434, 2.641, 1.297], [9.842, 12.172, 0.345], [8.629, 8.259, 0.435], [12.922, 13.524, 12.187], [2.434, 7.205, 6.358], [11.609, 4.36, 0.611], [3.412, 0.754, 11.403], [7.594, 8.212, 8.735], [2.726, 3.782, 5.167], [4.159, 5.452, 11.677], [4.304, 11.155, 9.74], [1.989, 8.464, 11.18], [13.013, 12.454, 2.336], [5.557, 6.863, 5.259], [6.513, 2.471, 10.454], [5.979, 5.154, 8.244], [8.703, 5.483, 3.127], [7.696, 11.315, 3.416], [4.679, 13.592, 3.99], [10.679, 12.213, 5.505], [13.454, 4.905, 6.928], [6.203, 3.303, 4.97], [7.223, 0.133, 7.033], [12.088, 9.599, 12.545], [9.26, 0.167, 10.56], [9.501, 4.326, 11.315], [2.818, 12.733, 0.814], [3.701, 9.772, 3.247], [4.73, 8.919, 13.153], [11.726, 0.675, 7.612]]}}, "structure_relaxed_by_dft": {"cubic_cell_side_angstrom": 13.615, "positions_angstrom": {"Ge": [[11.306, 10.347, 1.221], [12.304, 8.754, 4.533], [10.064, 10.215, 4.045], [13.04, 3.962, 2.569], [2.638, 10.512, 7.847], [6.858, 13.607, 13.567], [4.353, 11.665, 2.265], [7.382, 7.36, 2.412], [3.118, 6.012, 4.114], [1.087, 6.963, 9.536], [7.017, 9.712, 13.42], [12.043, 2.404, 9.349], [5.26, 7.692, 7.785], [6.638, 11.61, 1.371], [4.449, 7.972, 10.763], [2.372, 11.834, 11.15], [10.406, 2.217, 0.398], [8.226, 1.714, 5.477], [11.793, 0.14, 0.686], [7.369, 3.694, 12.449], [7.912, 2.147, 0.707], [7.229, 3.902, 2.447], [11.384, 2.234, 11.688], [7.703, 10.234, 7.677], [5.091, 0.01, 9.539], [2.172, 5.171, 7.975], [0.046, 7.168, 6.072], [6.39, 6.018, 12.666], [13.104, 3.918, 12.491], [2.018, 3.693, 13.334], [11.821, 4.832, 8.843], [4.412, 0.532, 13.5], [7.135, 12.758, 11.206], [7.413, 5.225, 5.839], [4.393, 3.682, 9.723], [0.748, 6.093, 2.874]], "In": [[10.407, 6.526, 5.654], [11.871, 0.46, 4.321], [1.51, 9.112, 0.457], [6.223, 9.197, 4.213], [9.502, 12.888, 8.039], [1.285, 1.006, 7.652], [8.239, 3.969, 9.021], [10.132, 7.992, 11.002], [2.707, 1.804, 3.365], [10.955, 11.855, 11.5], [3.364, 12.395, 6.005], [12.794, 10.883, 7.318]], "Se": [[0.925, 12.2, 8.888], [9.206, 0.862, 3.536], [13.024, 8.204, 8.224], [3.921, 1.089, 7.491], [10.755, 10.712, 9.078], [0.8, 2.613, 9.65], [0.554, 10.224, 5.14], [8.075, 10.451, 11.419], [9.508, 3.209, 6.798], [0.956, 0.354, 5.118], [0.722, 2.231, 1.48], [11.923, 3.121, 4.411], [8.773, 8.924, 5.717], [12.778, 5.912, 10.863], [5.697, 5.675, 1.52], [12.748, 7.885, 2.323], [1.866, 5.985, 0.718], [9.919, 6.209, 8.439], [5.459, 10.148, 6.622], [4.283, 2.55, 1.182], [9.859, 12.336, 0.355], [8.705, 8.14, 0.506], [12.885, 0.105, 12.133], [2.465, 7.16, 6.341], [11.358, 4.47, 0.717], [3.324, 0.756, 11.318], [7.475, 8.069, 8.782], [2.773, 3.78, 5.057], [4.166, 5.448, 11.599], [4.3, 11.157, 9.681], [1.989, 8.573, 11.013], [12.908, 12.477, 2.334], [5.532, 6.768, 5.274], [6.468, 2.406, 10.583], [5.973, 4.949, 8.136], [8.886, 5.563, 3.208], [7.599, 11.405, 3.513], [4.607, 13.501, 3.883], [10.843, 11.981, 5.698], [13.474, 4.801, 7.007], [6.343, 3.152, 4.675], [7.266, 0.111, 6.915], [12.353, 9.85, 12.646], [9.214, 0.237, 10.56], [9.46, 4.359, 11.361], [2.79, 12.509, 0.676], [3.698, 9.677, 3.281], [4.78, 8.919, 13.107], [11.814, 0.764, 7.673]]}}, "run_times": ["melt and quench on a learned NEP in LAMMPS, and an anneal on PET-MAD-S 1.6, 6 runs (97 to 103 atoms): 1,048 to 1,542 s each on 4 vCPUs (AMD EPYC).", "r²SCAN+rVV10 relaxation in VASP, 6 runs (97 to 103 atoms): 538 to 1,929 s each on 16 vCPUs (AMD EPYC, Intel Xeon).", "r²SCAN response to a field in VASP, 4 runs (97 to 103 atoms): 2,434 to 5,641 s each on 16 vCPUs (AMD EPYC, Intel Xeon).", "r²SCAN+rVV10 force constants in VASP, 4 runs (97 to 103 atoms): 395 to 667 s each on 16 vCPUs (AMD EPYC, Intel Xeon).", "r²SCAN+rVV10 elastic constants in VASP, 6 runs (97 to 103 atoms): 737 to 1,626 s each on 16 vCPUs (AMD EPYC, Intel Xeon).", "HSE06 levels in VASP, 4 runs (97 to 103 atoms): 147 to 542 s each on 16 vCPUs (AMD EPYC, Intel Xeon).", "r²SCAN optical spectrum in VASP, 4 runs (97 to 103 atoms): 373 to 606 s each on 16 vCPUs (AMD EPYC, Intel Xeon)."]}